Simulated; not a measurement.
{"formula": "KVTeO5", "space_group": "P2_1/c", "property": "refractive index and optical absorption", "method": {"name": "r²SCAN by independent particles, moved to HSE06's gap, without excitons, local fields, phonons or spin–orbit coupling", "program": "dft", "known_error": "In our tests on 54 crystals with direct gaps over 1.2 eV, it missed the refractive index measured below the gap by 3% on average, while Abbe numbers were about a quarter too high, and absorption near the edge was often only half the measured."}, "notes": ["If p, d or f levels of Te form a band edge, spin–orbit coupling mixes them, which can brighten a weak or forbidden transition, though not one that parity forbids, and can shrink the spread between polarisations.", "The onsets share the error of HSE06's gap. In our tests on 35 oxides of early transition metals to which it gave over 4 eV, HSE06's gap was always wider than the measured one, mostly an edge of absorption, by 1.0 eV on average.", "Coordinates of k are in the reciprocal axes of the conventional cell.", "The remaining notes are on the crystal's structure and ground state.", "In a chromate or an alkali metal's vanadate, the gap in r²SCAN can be too wide, as four were by 15 to 23% in our tests."], "structure": {"cell": {"a": 6.38, "b": 11.626, "c": 6.906, "beta": 105.91}, "sites": [["K", "4e", 0.1795, 0.1894, 0.164], ["V", "4e", 0.3417, 0.6211, 0.5957], ["Te", "4e", 0.2372, 0.5556, 0.0999], ["O", "4e", 0.1175, 0.0893, 0.5089], ["O", "4e", 0.1647, 0.6986, 0.6746], ["O", "4e", 0.19, 0.5485, 0.3635], ["O", "4e", 0.4634, 0.5159, 0.7819], ["O", "4e", 0.475, 0.2049, 0.9534]], "relaxed_in": "r²SCAN", "starting_structure": "a measured one from the Crystallography Open Database"}, "values": {"refractive_index_at_long_wavelengths": 1.97, "electronic_permittivity": 3.87, "refractive_index_at_589_nm": 2.02, "refractive_index_at_589_nm_by_polarisation": {"nearly perpendicular to the ab plane": 1.98, "along b": 1.98, "at 6° from a": 2.1}, "birefringence_at_long_wavelengths": 0.111, "birefringence_at_589_nm": 0.116, "abbe_number": 25, "onset_of_direct_absorption_at_1_per_μm_eV": 4.54, "onset_above_band_gap_eV": 0.0, "onset_of_direct_absorption_at_10_per_μm_eV": 4.64, "direct_absorption_at_589_nm_per_μm": 0, "efficiency_of_an_ideal_solar_cell_0.5_μm_thick_by_direct_absorption_percent": 0.0}, "ground_state": {"method": "r²SCAN", "program": "dft", "energy_above_hull_meV_per_atom": 0, "magnetic_order": "none"}, "notes_on_the_results": {"notes": ["Every transition is moved up by 1.01 eV, which makes the least direct gap 4.54 eV, as in HSE06. That is also its band gap.", "The transition across r²SCAN's least direct gap, at a point near k = (0, 0, 0.47), is weak: its Kane energy 2|p|²/m is 0.68 eV, as a mean over polarisations. Several states lie at each end, and the Kane energy is summed over those at one end. The first transition at that point whose mean Kane energy is 1 eV or more lies 1.71 eV higher. But absorption is strong just above that gap, so the transition across the least direct gap doesn't describe the edge.", "Some polarisation reaches 1 per μm at 4.54 eV, and at 4.76 eV all of them do, a spread of 0.22 eV. The first polarisation lies at 41° from c and the last at 28° from a, 87° apart.", "Up to 12 eV, the mean ε₂, smoothed by 0.1 eV, has peaks of 5.7 at 7.1 eV, 4.9 at 8.0 eV and 5.8 at 8.9 eV."]}, "run_times": {"this_property": ["HSE06 single point with band energies (32 atoms, 12 k-points, bands at 7 k-points): 24 s on 16 vCPUs (AMD EPYC).", "r²SCAN single point with independent-particle optics (32 atoms, 40 k-points, 258 bands, k·p interpolation between the k-points): 63 s on 16 vCPUs (AMD EPYC).", "r²SCAN single point with independent-particle optics (32 atoms, 40 k-points, 1 k-point for the optics, 78 empty bands): 23 s on 16 vCPUs (AMD EPYC).", "Together these used 29 vCPU-minutes."]}}